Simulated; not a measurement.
{"formula": "CePtSn", "space_group": "Pnma", "property": "altermagnetism and spin splitting", "method": {"name": "r²SCAN", "program": "dft", "known_error": "Its classing of a given order agreed with a second analysis for all 137 antiferromagnets in our tests, so it is as sure as the calculated order and structure."}, "notes": ["The values leave out spin–orbit coupling.", "The remaining notes are on the crystal's structure and ground state.", "r²SCAN leaves the 4f electron of trivalent Ce at the Fermi level, which can make an insulator a metal. A partly filled 4f shell has several states in r²SCAN, and a calculation can end in one that is up to 0.1 eV per atom above the lowest.", "r²SCAN can give a metal moments that are too large, or that the real one lacks, and can choose the wrong order."], "caution": "The crystal's structure or ground state is in some doubt; see the notes after the results.", "structure": {"cell": {"a": 7.489, "b": 4.658, "c": 8.039}, "sites": [["Ce", "4c", 0.0131, 0.25, 0.1977], ["Pt", "4c", 0.2861, 0.25, 0.9112], ["Sn", "4c", 0.1764, 0.25, 0.5842]], "relaxed_in": "r²SCAN", "starting_structure": "a measured one from the Crystallography Open Database"}, "values": {"is_altermagnet": false, "largest_spin_moment_within_a_sphere_μB": 0.94, "best_other_order_less_best_altermagnet_meV_per_magnetic_atom": -5.3}, "measured": ["Measured: ordered moment 0.84 μB (single crystal, for Ce, 2 K, neutron diffraction).", "Measured: ordered moment 0.84 μB (for Ce, the root mean square of a modulated moment, at 2 K, by neutron diffraction, on a single crystal)."], "ground_state": {"method": "r²SCAN", "program": "dft", "energy_above_hull_meV_per_atom": 0, "magnetic_order": "antiferromagnetic", "kind_of_order_is_decided_in_this_method": false}, "notes_on_the_results": {"notes": ["In the calculated order, spins are parallel out to 3.84 Å, and opposed in half of the Ce–Ce pairs at 3.95 Å and in all at 4.66 Å. The real crystal's pattern can be another.", "It isn't an altermagnet, since a translation takes one spin's atoms to the other's, which makes the two spins' bands the same at every k-point. Of the orders that were searched, the best altermagnet lies 5.3 meV per Ce higher. That compares the best order of each sort on the structure and k-points of the search's rougher runs, and so leaves out what each gains by relaxing.", "The remaining notes are on the crystal's structure and ground state.", "The crystal's relaxation began in space group Pna2_1 with 12 atoms in the primitive cell, and ended within 0.03 Å of the higher symmetry of space group Pnma.", "The magnetic order is undecided, since the lowest states are too close to rank with confidence."]}}